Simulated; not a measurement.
{"film": "NiAl", "face": "NiAl(100)", "precursor": "Ni(Me-amd)2", "co_reactants": ["Al(C2H5)3"], "abbreviations": {"HMe-amd": "N,N'-dimethylacetamidine, C4H10N2", "Me-amd": "N,N'-dimethylacetamidinate, C4H9N2"}, "about": "A calculated cycle of thermal atomic layer deposition (ALD), in growth on one face of the film itself, so it says nothing of nucleation on another material. Its values are calculated, and use a measurement only where they say so. The precursor and the process may never have been tried, and volatility wasn't calculated. * marks an adsorbed species, (g) a gas and (s) a solid. Formulas show which atoms are joined, and no multiple bonds.", "caveat": "In rev-vdW-DF2's tests of this slab with Cl, CO and an adatom, a finer k-mesh than the energies' moved an energy of adsorption by up to 0.02 eV (1.4%), a wider cell (where the site was the same) by 0.007 eV (0.4%), and more held layers by 0.03 eV (1.9%), where the percentages are of those energies' mean size.", "series": ["Thermal ALD on NiAl(100) with Al(C2H5)3, in which the metal's precursor changes", "Thermal ALD on NiAl(100) from Ni(Me-amd)2, in which the co-reactant changes", "Thermal ALD from Ni(Me-amd)2 and Al(C2H5)3, in which the film or its face changes"], "conditions": "Ni(Me-amd)2 at 10 Pa for 2 s, then Al(C2H5)3 at 100 Pa for 10 s, each followed by 5 s in vacuum. Single Al(C2H5)3 units are in equilibrium with larger molecules, which are taken to land as such units with no barrier.", "method": {"slab": "The slab was cut from the crystal at rev-vdW-DF2's lattice (a = 2.881 Å), and is 8.6 Å thick, with its lowest 57% of atoms held and Al outermost. In rev-vdW-DF2 its surface energy is 26% above that of the lowest face that was tried, (110), at chemical potentials midway between those of the film's equilibria with its two neighbouring solids.", "dft": "Plane-wave PAW DFT in our DFT code. Each adsorbed fragment and each step was calculated alone on a slab about 11 to 14 Å wide. Learned potentials proposed poses and paths, and rev-vdW-DF2 gave the structures and the adsorbates' harmonic vibrations. r²SCAN+rVV10, optB88-vdW and RPBE are single points on those. optB88-vdW is close kin to rev-vdW-DF2, so their agreement shows little. RPBE has no dispersion, and can leave a molecule unbound on those structures, which acts as a false barrier to its landing, so its kinetics means little for bulky precursors.", "network": "The steps were listed by rule: the loss of each ligand, the scissions of small fragments, chosen transfers of H and of ligands, and the ways to volatile products. A step outside that list may be faster. A metal complex or silane that any of our cycles doses is taken only in the pose in which it lands, even where a step makes it on the face. Some have a form that is lower by 0.2 to about 2 eV, so such a step can be far too slow. A larger ligand breaks down only by the one or two routes that a rough search with the learned potential PET-MAD found easiest, and takes H in one order. That choice matters: for one Ru precursor, adding other cycles' carbon fragments cut the growth 7 to 600 times, and the precursor's own deposition thousands of times. The co-reactant by itself runs on all this cycle's steps, which depend on the precursor's ligands, so its own deposit, and whether growth counts as self-limited, can differ greatly between cycles on one face.", "rates": "Harmonic transition-state theory, on the adsorbates' own modes less a saddle's lowest, with those under 50 cm⁻¹ raised to that, and ideal gases with their full entropy. There's no tunnelling, and equivalent paths count once. Diffusion and a molecule's landing in its adsorbed state are assumed to have no barrier. An atom joins or leaves a solid, with no barrier, as a bare adatom. On a flat face a lone one usually lies well above the solid, so the last ligand may leave more easily at a real step or island. A metal atom can also do so with one of the face's O, as at a kink, and in a further run with one halogen. Either can give etching, which may or may not be real. Where DFT's layers of a compound film's own elements, or of Al or Zn, gather into islands, atoms also pass straight between those and the solids, which can speed etching as well as growth, though a step's values are a lone adatom's. Other atoms first have to leave theirs.", "simulation": "Our own mean-field rate equations, with 15 sites a nm² and nothing fitted to measurements, ran from the clean face for up to 100 cycles. Residues can go on building up for thousands, so even a growth that isn't marked as still changing may later fall, or stop. By-products never return, one with a metal, Si or B but no C or H leaves no faster than its vapour pressure in that functional allows (where it isn't also a reactant, and the calculated solids and 100 Pa of O2 can make it up; RPBE's is often many powers of ten above the others', and can give false etching), and the face keeps its structure. In a cycle, residues stay on top and block the face, and a solid that their chemical potentials favour is only noted. The precursor was also run by itself, on the steps that all its cycles on this face share, and once more with its metal's carbides, nitrides, oxides and phosphides free to grow and one atomic layer of the film within reach. Any carbon of its own can also become graphite, with no barrier, in a third such run, and in no other. In those three its own O, and its N except on a nitride, are crowded as its other fragments are. No other solid has a surface of its own, so the model can miss the growth of an oxide that ends a real window. The cycles ended sooner only where they repeated exactly, or were very slow to integrate. Any others are marked as still changing if their deposit varied by over 5% plus 0.005 atoms a nm² in the last 30, unless they swing. A swing's mean can depend on the time steps. The metal and each calculated compound of the film's two elements can grow, with no barrier to nucleation or to mixing, though a bare metal atom reaches a compound only through its pure solid, and one atomic layer of the earlier film can react in each cycle, or in the whole of a reactant's run by itself. Many windows rest on that depth. Bare foreign adatoms that are under 1e-20 a site name no solid, unless the face also holds islands of them, or bare carbon chains.", "crowding": "A fragment's binding weakens as in DFT's layers of it, or of one with the same two or more atoms other than H, and steeply beyond the densest, which a small cell can make too sharp for a large ligand. Any other, and NH3, is raised by the layer's spreading pressure times its van der Waals footprint, and if it's volatile by at most its binding. Any attraction in DFT's layers is left out, unless single atoms gather into islands. A gas with a calculated vapour pressure counts as volatile above 1e-4 Pa, a sharp switch that can itself start or stop the growth. Only this cycle's own layers lend their curves, so another cycle on this face may crowd the same fragment differently. A molecule that may lie on top of the layer takes almost no room, so one that evaporates slowly can pile up past a layer. A metal complex's saddle is raised as its reactants are, and any other by the mean of its two sides. There are no hydrogen bonds between unlike species, so NH3 and H2O are hindered too much. In 5678 of our rev-vdW-DF2 calculations of a fragment or a saddle in a layer of another, made after this rule was chosen, the mean rise was 0.52 eV, and 0.80 eV by this rule, whose mean error was 0.50 eV (77% of the rises' mean size). 40% of those layers were of O, CO, Cl or F, and 75% on pure metals. A full layer can jam, since a step's products need their whole size in it, which can give a false lack of growth. Growth can be very sensitive to those sizes: making one residue 7% smaller cut one cycle's a hundredfold, and giving fragments that differ only in H their own sizes, in place of one, moved some onsets by over 200 K, in several functionals alike. The model also assumes that H crowds only H, that bare metal atoms crowd only each other, that a co-reactant's own O, N, halogen, Si, B, Al or Zn species crowd only each other (but for O beside a halide or oxide precursor), and that all the rest crowd each other. In DFT's layers those groups do crowd each other. The assumption stands in for a real layer's defects and for reactions on top of it, so the groups' amounts can add up to more than a real face holds. One further run has a single group. Where a layer was calculated in two cells, and its lone fragment binds more strongly in the wider one than in the narrower, that gain is left out, as is any smaller repulsion."}, "checks_against_measurements": ["This model missed our pass mark against published processes (70% of each outcome right, and temperatures within 50 K, better than guessing their median and 75% in order). So did an earlier version, whose cases guided its changes. It ran at its own doses, on flat faces, and is fitted to no case, but wasn't built blind to any. Growth counted, self-limited or not, at any temperature that the paper tried, unless one foreign solid stayed favoured. The figures are rev-vdW-DF2's. Its new cases are too few for a pass. Of 6 processes that grew the metal, it grew it in 3, but all of those are just old cases with one more dose. In 6 that grew an oxide or a nitride, it grew no metal, but nothing else either. Many of the published ones are only upper bounds, and one is disputed. On the old cases, which are no test of the changes, it grew the metal in 19 of the 24 that did (RPBE in 4, and rev-vdW-DF2 in 2 if every adsorbate crowds every other), and wrongly in 3 of the 11 that didn't. It was off by 78 K (16%; +58 K) in 18 lowest reported temperatures of growth, against 47 K for guessing, and by 267 K (50%; +255 K) in 8 of decomposition, or 126 K (24%; +37 K) with graphite, against 86 K. Temperatures outside 50 to 650 °C count as those ends, and without graphite 9 of the 15 precursors didn't decompose below 650 °C. Most of the processes that grew the metal burn the ligands of Ru, Rh or Ir, and none confirms the model's growth from a chloride, or of a silicide or an aluminide.", "The model also missed our pass mark on published processes for Co, Cu, Ni, Pt, W and four nitrides, with no silicide or aluminide among them. They were listed beforehand, but the model was then changed after runs on closely related cycles, and a few weren't calculated. In rev-vdW-DF2 it grew the metal in 13 of 15 that did (7 if every adsorbate crowds every other, and 4 in RPBE), though two of those were only a Cu precursor's own decomposition. The count stayed at 13 until more of nitrogen's steps were added, which made it 14, but that came after these results had been seen, so the gain is no test. It grew the metal in just 2 of 12 more that had been set aside as poorer tests. It grew a conducting nitride in 2 of 10 that did, and only from 450 °C. Of 28 that gave an oxide, another nitride or nothing, it wrongly grew the conductor in 11 (4 with that crowding), and nothing in 14. With O₂ or O₃ as the only co-reactant, all 12 processes of Co, Cu, Ni and W really gave oxides, but it gave the metal in 7. It was off by a mean 122 K (23% of the absolute temperature; +89 K with its sign) in 11 lowest reported temperatures of growth, most of all on the nitrides, against 79 K for guessing their median. In 11 temperatures of decomposition, many only bounds and none on Cu or Ni, it was off by 264 K (51%; +264 K), or 135 K (26%; +84 K) with graphite, against 66 K. Those figures count as 650 °C the 2 that didn't grow below that, and the 7 that didn't decompose (1 with graphite).", "Against the tabulated enthalpies of 26 whole reactions of 12 precursors (halides, carbonyls and RuO₄), for each molecule of precursor, the mean absolute error was 1.57 eV (47% of the mean size) in rev-vdW-DF2, 1.59 (47%) in r²SCAN+rVV10, 1.94 (57%) in optB88-vdW and 1.76 (52%) in RPBE. Every one was too far uphill in every method, so the methods' spread doesn't show this error. VASP repeated three of them in all but RPBE, and was a further 0.05 to 0.36 eV uphill (2% to 13% of the error). In rev-vdW-DF2, 93 differences between them of over 0.3 eV (5.1 on average) were 15% off, and 95% had the right sign. So rev-vdW-DF2 missed our pass mark (0.5 eV and 15%). For 3 that burn two precursors' ligands, the mean absolute error was 5.53 eV (8.9% of the mean size) in rev-vdW-DF2, 4.46 (7.1%) in r²SCAN+rVV10, 5.67 (9.1%) in optB88-vdW and 4.88 (7.8%) in RPBE. So rev-vdW-DF2 missed our pass mark (the same).", "Against 15 barriers of small molecules on Ru, Rh, Ir and NiAl, derived from measurements (three are those of functionals that match molecular beams, one of them RPBE), the mean absolute error was 0.41 eV (46% of the mean size) in rev-vdW-DF2, 0.50 (55%) in r²SCAN+rVV10, 0.35 (39%) in optB88-vdW and 0.16 (18%) in RPBE. On average rev-vdW-DF2 put the 7 from the gas 0.56 eV (77%) too low, the 5 splittings on the surface 0.29 eV (31%) too low and the 3 recombinations 0.28 eV (22%) too high. In rev-vdW-DF2, 29 differences between them of over 0.2 eV (0.87 on average) were 58% off, and 86% had the right sign. So rev-vdW-DF2 missed our pass mark (0.2 eV and 25%, with differences under 50% off and 85% right in sign). RPBE met it. Trends between faces are barely tested. No measured case had a halogen, a precursor or a large ligand, or was on Mo or a silicide.", "Against 9 binding energies of H, O and small molecules on Ru, Rh and Ir, derived from measurements, the mean absolute error was 0.33 eV (29% of the mean size) in rev-vdW-DF2, 0.49 (43%) in r²SCAN+rVV10, 0.33 (29%) in optB88-vdW and 0.29 (25%) in RPBE. In rev-vdW-DF2, all of them were too strong. RPBE's error is mostly that of NH₃ and two alkanes, which it binds too weakly or not at all. In rev-vdW-DF2, 7 differences between them of over 0.2 eV (0.61 on average) were 25% off, and 100% had the right sign. So rev-vdW-DF2 missed our pass mark (0.2 eV and 25%, with differences under 50% off and 85% right in sign). Trends between faces are barely tested. No measured case had a halogen, a precursor or a large ligand, or was on Mo or a compound."], "this_network": {"fragments": 57, "steps": {"with a saddle": 87, "with no saddle on their lowest proposed path": 1, "with an estimated top": 1}, "layers": 15}, "how_steps_are_given": "Each functional's list is the reaction energy and the barrier (electronic, in eV), and log10 of the rate constant per second at 200, 300 and 400 °C. All are for the bare face, and count from reactants that lie apart, so crowding changes them. A rate is the constant times each reactant's coverage, and a landing's is for one site at its dose's pressure. The bonds and the prefactor are rev-vdW-DF2's, and the prefactor goes with the electronic barrier at 300 °C. The lists of fastest steps rank only scissions, chosen transfers and desorption, and not additions or most other reverse steps, which may be faster.", "cycle": {"simulation": "rev-vdW-DF2's at 50 °C", "outcome": "unlimited growth, off the film's composition, with solid C favoured", "its last cycle's balance for each Ni atom, to two figures, without traces but with side reactions, which an endless supply of gas can make huge": "Ni(Me-amd)2(g) + 1.1 Al(C2H5)3(g) → 0.012 Ni5Al3(s) + 0.26 NiAl(s) + 0.66 Ni(s) + 0.81 Al(Me-amd)(C2H5)2(g) + 0.22 CH3NC(CH3)NCH2(g) + 0.97 CH3CHNCH3(g) + 0.28 C2H4(g) + 1.4 C2H6(g) + 0.97 HCN(g)", "doubt": "For its gases to leave at 50 °C, the model's crowding has to weaken their binding: HCN's by at least 1.2 eV, CH3CHNCH3's by at least 1.2 eV, Al(Me-amd)(C2H5)2's by at least 1.7 eV and CH3NC(CH3)NCH2's by at least 2.8 eV. On a real face they may stay, or react in another way.", "route": "One closed route along that cycle's net flows, for one unit of Ni. Others run beside it, so its net reaction needn't be the balance.", "net": {"reaction": "Ni(Me-amd)2(g) + Al(C2H5)3(g) → Ni(s) + Al(Me-amd)(C2H5)2(g) + CH3NC(CH3)NCH2(g) + C2H6(g)", "electronic energy, and free energy at 200, 300 and 400 °C with each gas at 1 bar, in eV": {"rev-vdW-DF2": [-1.85, -2.51, -2.64, -2.77], "r²SCAN+rVV10": [-1.84, -2.5, -2.63, -2.76], "optB88-vdW": [-1.85, -2.51, -2.64, -2.77], "RPBE": [-1.88, -2.54, -2.67, -2.8]}, "agreement": "The functionals agree on the sign at 300 °C, where they differ by up to 0.04 eV, or 2% of its mean size.", "by_other_methods": {"about": "Enthalpy at 298 K, partly from measurement. The gases and the solid's free atoms are in each method, in Gaussians, with rev-vdW-DF2's vibrations. The atoms condense by their elements' measured enthalpies of sublimation (CRC Handbook, 2000), and a compound forms from its elements in rev-vdW-DF2. It has no spin–orbit coupling, whose lowering of a heavy atom would put deposition further downhill. No rate or simulation uses it. Against the tabulated enthalpies of 12 reductions of gaseous halides and oxides by H₂, the mean absolute error was 0.46 eV (20% of the mean size) in ωB97M-V, 0.55 (23%) in ωB97M(2) and 0.35 (15%) in CCSD(T). So ωB97M-V missed our pass mark (0.5 eV and 15%). On the 26 reactions by which the slabs' methods were checked, the mean absolute error was 0.72 eV (21% of the mean size) in ωB97M-V, 0.85 (25%) in ωB97M(2) and 0.32 (9.4%) in CCSD(T). On the 3 that burn ligands, the mean absolute error was 1.68 eV (2.7% of the mean size) in ωB97M-V, 1.68 (2.7%) in ωB97M(2) and 0.32 (2.1%) in CCSD(T) (on the 1 that gave a value). No scored case had Rh or Ir. The double hybrid ωB97M(2) can break down on Ni and Co complexes: it gives 4.0 eV for Ni(CO)4 → Ni + 4 CO, over twice CCSD(T)'s 1.9. No scored case had Co.", "enthalpy_at_25_°C_eV": {"CCSD(T)": -1.66, "ωB97M-V": -2.21, "ωB97M(2)": -1.27}}}, "doses": [{"dose": "Ni(Me-amd)2", "sum": "Ni(Me-amd)2(g) + CH3NC(CH3)NCH2* + C2H5* → Ni(CH3NC(CH3)NCH2)(Me-amd)* + CH3NC(CH3)NCH2(g) + C2H6(g)", "steps": [{"step": "Ni(Me-amd)2(g) → Ni(Me-amd)2*", "rev-vdW-DF2": [0.0, 3.7, 3.7, 3.7], "r²SCAN+rVV10": [-6.67, 0.0, 3.7, 3.7, 3.7], "optB88-vdW": [-6.45, 0.0, 3.7, 3.7, 3.7], "RPBE": [-3.64, 0.0, 3.7, 3.7, 3.7]}, {"step": "Ni(Me-amd)2* → Ni(CH3NC(CH3)NCH2)(Me-amd)* + H*", "rev-vdW-DF2": [4.2, 5.6, 6.7], "r²SCAN+rVV10": [1.0, 3.6, 5.1, 6.2], "optB88-vdW": [-0.7, 0.92, 4.5, 5.9, 6.9], "RPBE": [-0.67, 1.15, 2.1, 3.9, 5.2], "bonds_at_the_saddle": "C–H 1.63 Å", "log10_prefactor": 14.0}, {"step": "CH3NC(CH3)NCH2* → CH3NC(CH3)NCH2(g)", "rev-vdW-DF2": [4.25, 4.25, -24.7, -17.0, -11.6], "r²SCAN+rVV10": [4.57, 4.57, -28.1, -19.8, -14.0], "optB88-vdW": [4.35, 4.35, -25.7, -17.8, -12.3], "RPBE": [3.0, 3.0, -11.4, -6.0, -2.2], "log10_prefactor": 20.4}, {"step": "C2H5* + H* → C2H6*", "rev-vdW-DF2": [0.63, 1.5, -3.1, -0.3, 1.6], "r²SCAN+rVV10": [0.7, 1.6, -4.1, -1.2, 0.9], "optB88-vdW": [0.69, 1.62, -4.3, -1.3, 0.8], "RPBE": [0.33, 1.51, -3.1, -0.4, 1.6], "bonds_at_the_saddle": "C–H 1.48 Å", "log10_prefactor": 12.9}, {"step": "C2H6* → C2H6(g)", "rev-vdW-DF2": [0.18, 0.18, 11.9, 12.0, 12.1], "r²SCAN+rVV10": [0.18, 0.18, 11.9, 12.1, 12.1], "optB88-vdW": [0.23, 0.23, 11.4, 11.6, 11.8], "RPBE": [-0.08, 0.0, 13.0, 13.1, 13.1], "log10_prefactor": 13.6}]}, {"dose": "Al(C2H5)3", "sum": "Ni(CH3NC(CH3)NCH2)(Me-amd)* + Al(C2H5)3(g) → Ni(s) + Al(Me-amd)(C2H5)2(g) + CH3NC(CH3)NCH2* + C2H5*", "steps": [{"step": "Ni(CH3NC(CH3)NCH2)(Me-amd)* → Ni(Me-amd)* + CH3NC(CH3)NCH2*", "rev-vdW-DF2": [2.7, 4.3, 5.5], "r²SCAN+rVV10": [-0.49, 1.02, 1.8, 3.6, 4.9], "optB88-vdW": [-0.58, 2.6, 4.2, 5.4], "RPBE": [-0.68, 1.21, -0.2, 1.9, 3.5], "bonds_at_the_saddle": "Ni–C 2.50 Å", "log10_prefactor": 12.6}, {"step": "Al(C2H5)3(g) → Al(C2H5)3*", "rev-vdW-DF2": [-1.5, 0.0, 4.9, 4.8, 4.8], "r²SCAN+rVV10": [-1.7, 0.0, 4.9, 4.8, 4.8], "optB88-vdW": [-1.53, 0.0, 4.9, 4.8, 4.8], "RPBE": [-0.19, 0.0, 0.9, 0.8, 0.7]}, {"step": "Al(C2H5)3* → Al(C2H5)2* + C2H5*", "note": "Its lowest proposed path had no saddle. Any further barrier is the height of a pose on that path over the lowest one. In DFT further bonds parted beyond its top.", "rev-vdW-DF2": [-1.06, 0.0, 13.0, 13.1, 13.1], "r²SCAN+rVV10": [-1.05, 0.0, 13.0, 13.1, 13.1], "optB88-vdW": [-1.06, 0.0, 13.0, 13.1, 13.1], "RPBE": [-1.25, 0.0, 13.0, 13.1, 13.1], "log10_prefactor": 13.1}, {"step": "Ni(Me-amd)* → Ni* + Me-amd*", "rev-vdW-DF2": [7.6, 8.6, 9.3], "r²SCAN+rVV10": [-0.07, 7.3, 8.4, 9.1], "optB88-vdW": [-0.31, 0.6, 7.2, 8.3, 9.0], "RPBE": [-0.36, 0.5, 8.2, 9.1, 9.8], "bonds_at_the_saddle": "Ni–C 2.56 Å", "log10_prefactor": 13.6}, {"step": "Al(C2H5)2* → Al(C2H5)* + C2H5*", "rev-vdW-DF2": [-0.82, 0.1, 11.3, 11.5, 11.6], "r²SCAN+rVV10": [-0.79, 0.21, 10.2, 10.6, 10.8], "optB88-vdW": [-0.87, 0.07, 11.6, 11.8, 11.9], "RPBE": [-1.02, 0.09, 11.5, 11.6, 11.7], "bonds_at_the_saddle": "Al–C 2.99 Å", "log10_prefactor": 12.4}, {"step": "Al(C2H5)* + Me-amd* → Al(Me-amd)(C2H5)*", "rev-vdW-DF2": [0.11, 0.91, 3.1, 4.8, 6.1], "r²SCAN+rVV10": [0.04, 0.93, 2.9, 4.7, 5.9], "optB88-vdW": [0.14, 0.96, 2.5, 4.4, 5.7], "RPBE": [0.45, 0.97, 2.4, 4.3, 5.6], "bonds_at_the_saddle": "Al–N 2.54 Å", "log10_prefactor": 12.8}, {"step": "Al(Me-amd)(C2H5)* + C2H5* → Al(Me-amd)(C2H5)2*", "rev-vdW-DF2": [0.61, 1.13, -0.3, 1.8, 3.3], "r²SCAN+rVV10": [0.52, 1.08, 0.2, 2.2, 3.6], "optB88-vdW": [0.64, 1.17, -0.8, 1.4, 2.9], "RPBE": [0.86, 1.32, -2.3, 0.1, 1.8], "bonds_at_the_saddle": "Al–C 3.59 Å", "log10_prefactor": 11.7}, {"step": "Al(Me-amd)(C2H5)2* → Al(Me-amd)(C2H5)2(g)", "rev-vdW-DF2": [3.22, 3.22, -11.4, -5.5, -1.3], "r²SCAN+rVV10": [3.54, 3.54, -14.7, -8.2, -3.7], "optB88-vdW": [3.31, 3.31, -12.4, -6.2, -2.0], "RPBE": [1.0, 1.0, 12.3, 13.1, 13.1], "log10_prefactor": 22.9}, {"step": "Ni* → Ni(s)", "reaction_energy_eV": {"rev-vdW-DF2": 0.21, "r²SCAN+rVV10": -0.05, "optB88-vdW": 0.28, "RPBE": 0.38}}]}]}, "competing_reactions": {"fastest_steps_of_each_reactant_and_ligand": {"Ni(Me-amd)2*": [{"step": "Ni(Me-amd)2* → Ni(Me-amd)* + Me-amd*", "rev-vdW-DF2": [10.8, 11.1, 11.4], "r²SCAN+rVV10": [-0.75, 0.27, 10.3, 10.7, 11.0], "optB88-vdW": [-1.07, 0.2, 11.0, 11.3, 11.5], "RPBE": [-0.96, 0.33, 9.7, 10.2, 10.5], "bonds_at_the_saddle": "Ni–C 2.43 Å", "log10_prefactor": 13.1}, {"step": "Ni(Me-amd)2* → Ni(CH3NC(CH3)NCH2)(Me-amd)* + H*", "values": "as above"}, {"step": "Ni(Me-amd)2* + H* → Ni(Me-amd)* + HMe-amd*", "rev-vdW-DF2": [-3.8, -0.9, 1.2], "r²SCAN+rVV10": [-0.56, 1.57, -4.0, -1.1, 1.0], "optB88-vdW": [-0.65, 1.66, -5.0, -1.8, 0.4], "RPBE": [-0.7, 1.58, -4.1, -1.1, 0.9], "bonds_at_the_saddle": "Ni–N 2.03 Å, N–H 1.45 Å", "log10_prefactor": 12.8}, {"step": "Ni(Me-amd)2* → Ni(Me-amd)2(g)", "rev-vdW-DF2": [-43.5, -31.8, -23.6], "r²SCAN+rVV10": [6.67, 6.67, -47.2, -34.9, -26.3], "optB88-vdW": [6.45, 6.45, -44.8, -32.9, -24.6], "RPBE": [3.64, 3.64, -15.0, -8.3, -3.6], "log10_prefactor": 23.8}], "Al(C2H5)3*": [{"step": "Al(C2H5)3* → Al(C2H5)2* + C2H5*", "values": "as above"}, {"step": "Al(C2H5)3* → Al(C2H5)3(g)", "rev-vdW-DF2": [1.5, 1.5, 3.0, 5.6, 7.5], "r²SCAN+rVV10": [1.7, 1.7, 0.9, 3.9, 6.0], "optB88-vdW": [1.53, 1.53, 2.7, 5.4, 7.3], "RPBE": [0.19, 0.19, 13.0, 13.1, 13.1], "log10_prefactor": 18.8}], "Me-amd*": [{"step": "Me-amd* → CH3CNCH3* + CH3N*", "rev-vdW-DF2": [-0.27, 0.28, 10.9, 11.4, 11.7], "r²SCAN+rVV10": [-0.2, 0.25, 11.2, 11.6, 11.9], "optB88-vdW": [-0.37, 0.26, 11.1, 11.5, 11.8], "RPBE": [-0.44, 0.2, 11.7, 12.1, 12.3], "log10_prefactor": 13.8}, {"step": "Me-amd* → CH3NC(CH3)NCH2* + H*", "rev-vdW-DF2": [0.69, 6.8, 7.8, 8.6], "r²SCAN+rVV10": [-0.31, 0.67, 6.9, 7.9, 8.7], "optB88-vdW": [-0.21, 0.74, 6.3, 7.4, 8.2], "RPBE": [-0.39, 0.75, 6.1, 7.3, 8.1], "log10_prefactor": 13.9}], "C2H5*": [{"step": "C2H5* → C2H4* + H*", "rev-vdW-DF2": [-0.39, 1.01, 2.9, 4.5, 5.6], "r²SCAN+rVV10": [-0.39, 1.05, 2.6, 4.2, 5.3], "optB88-vdW": [-0.44, 1.07, 2.3, 4.0, 5.1], "RPBE": [-0.24, 1.19, 1.1, 3.0, 4.3], "bonds_at_the_saddle": "C–H 1.57 Å", "log10_prefactor": 13.4}, {"step": "C2H5* → CH3CH* + H*", "rev-vdW-DF2": [-0.15, 1.28, 0.4, 2.5, 4.0], "r²SCAN+rVV10": [-0.12, 1.34, -0.3, 2.0, 3.5], "optB88-vdW": [-0.2, 1.32, -0.1, 2.1, 3.6], "RPBE": [-0.05, 1.38, -0.7, 1.6, 3.2], "bonds_at_the_saddle": "C–H 1.62 Å", "log10_prefactor": 13.7}, {"step": "C2H5* → CH2* + CH3*", "rev-vdW-DF2": [1.72, -4.5, -1.4, 0.7], "r²SCAN+rVV10": [-0.64, 1.81, -5.5, -2.2, 0.1], "optB88-vdW": [-0.67, 1.72, -4.5, -1.4, 0.7], "RPBE": [-0.54, 1.86, -5.9, -2.6, -0.3], "bonds_at_the_saddle": "C–C 2.16 Å", "log10_prefactor": 13.7}]}, "the_precursor_alone": {"about": "One dose and purge of the precursor on the clean face at 400 °C, in rev-vdW-DF2's simulation.", "gases_given_off_less_taken_up_per_nm2": {"HCN(g)": 1100, "CH3CHNCH3(g)": 1100, "H2(g)": 910, "Ni(Me-amd)2(g)": -900, "CH3NC(CH3)NCH2(g)": 670, "CH3(g)": 0.16, "CH4(g)": 0.075}, "left_on_each_nm2": {"CHCN*": 3.6, "C*": 3.2, "Al(Me-amd)*": 0.42, "N*": 0.056}, "doubt": "For its gases to leave at 400 °C, the model's crowding has to weaken their binding: CH3NC(CH3)NCH2's by at least 1.4 eV. On a real face they may stay, or react in another way.", "one_of_its_routes": "Ni(Me-amd)2(g) → Ni(s) + CH3NC(CH3)NCH2(g) + CH3CHNCH3(g) + HCN(g) + H2(g)", "steps": [{"step": "Ni(Me-amd)2(g) → Ni(Me-amd)2*", "values": "as above"}, {"step": "Ni(Me-amd)2* → Ni(Me-amd)* + Me-amd*", "values": "as above"}, {"step": "Ni(Me-amd)* → Ni(CH3NC(CH3)NCH2)* + H*", "rev-vdW-DF2": [-0.15, 7.9, 8.8, 9.5], "r²SCAN+rVV10": [-0.19, 0.5, 9.0, 9.7, 10.2], "optB88-vdW": [-0.19, 0.67, 7.2, 8.2, 8.9], "RPBE": [-0.29, 7.2, 8.2, 9.0], "bonds_at_the_saddle": "C–H 1.61 Å", "log10_prefactor": 14.0}, {"step": "Ni(CH3NC(CH3)NCH2)* → Ni* + CH3NC(CH3)NCH2*", "rev-vdW-DF2": [-0.29, 0.83, 4.5, 5.9, 6.9], "r²SCAN+rVV10": [-0.19, 0.96, 3.1, 4.7, 5.9], "optB88-vdW": [-0.33, 0.82, 4.6, 6.0, 7.0], "RPBE": [-0.46, 0.96, 3.0, 4.7, 5.9], "bonds_at_the_saddle": "Ni–C 2.70 Å", "log10_prefactor": 13.2}, {"step": "Me-amd* → CH3CNCH3* + CH3N*", "values": "as above"}, {"step": "CH3NC(CH3)NCH2* → CH3NC(CH3)NCH2(g)", "values": "as above"}, {"step": "CH3N* → CH2N* + H*", "rev-vdW-DF2": [-0.05, 0.36, 10.2, 10.7, 11.0], "r²SCAN+rVV10": [-0.11, 0.28, 11.1, 11.4, 11.6], "optB88-vdW": [-0.06, 0.41, 9.7, 10.2, 10.6], "RPBE": [0.09, 0.45, 9.3, 9.9, 10.3], "bonds_at_the_saddle": "C–H 1.63 Å", "log10_prefactor": 13.8}, {"step": "CH2N* → HCN* + H*", "rev-vdW-DF2": [0.68, 7.3, 8.3, 9.1], "r²SCAN+rVV10": [0.67, 7.4, 8.4, 9.1], "optB88-vdW": [-0.27, 0.67, 7.4, 8.4, 9.2], "RPBE": [-0.11, 0.72, 6.9, 8.0, 8.8], "bonds_at_the_saddle": "C–H 1.96 Å", "log10_prefactor": 14.3}, {"step": "CH3CNCH3* + H* → CH3CHNCH3*", "rev-vdW-DF2": [0.19, 0.71, 5.8, 7.2, 8.1], "r²SCAN+rVV10": [0.14, 0.7, 5.9, 7.2, 8.2], "optB88-vdW": [0.25, 0.78, 5.1, 6.5, 7.6], "RPBE": [0.17, 0.61, 6.9, 8.0, 8.8], "bonds_at_the_saddle": "C–H 1.49 Å", "log10_prefactor": 13.4}, {"step": "CH3CHNCH3* → CH3CHNCH3(g)", "rev-vdW-DF2": [2.46, 2.46, -7.3, -2.9, 0.2], "r²SCAN+rVV10": [2.66, 2.66, -9.4, -4.6, -1.3], "optB88-vdW": [2.55, 2.55, -8.3, -3.7, -0.5], "RPBE": [1.4, 1.4, 3.9, 6.4, 8.1], "log10_prefactor": 18.7}, {"step": "HCN* → HCN(g)", "rev-vdW-DF2": [2.45, 2.45, -8.5, -4.0, -0.9], "r²SCAN+rVV10": [2.57, 2.57, -9.7, -5.0, -1.7], "optB88-vdW": [2.52, 2.52, -9.2, -4.6, -1.4], "RPBE": [1.72, 1.72, -0.7, 2.5, 4.6], "log10_prefactor": 17.5}, {"step": "2 H* → H2*", "rev-vdW-DF2": [1.0, 1.2, 0.7, 2.9, 4.5], "r²SCAN+rVV10": [1.13, 1.35, -0.9, 1.6, 3.4], "optB88-vdW": [1.07, 1.28, -0.2, 2.2, 3.9], "RPBE": [0.84, 1.16, 1.1, 3.3, 4.8], "bonds_at_the_saddle": "H–H 0.83 Å", "log10_prefactor": 13.5}, {"step": "H2* → H2(g)", "rev-vdW-DF2": [0.04, 0.04, 11.3, 11.2, 11.1], "r²SCAN+rVV10": [0.03, 0.03, 11.4, 11.3, 11.2], "optB88-vdW": [0.05, 0.05, 11.2, 11.1, 11.0], "RPBE": [0.0, 0.0, 11.7, 11.5, 11.4], "log10_prefactor": 11.5}, {"step": "Ni* → Ni(s)", "values": "as above"}]}, "by_thermodynamics": {"about": "Each reactant's most favourable overall reaction by itself or with the film, whatever its rate, among the calculated solids and this network's gases, by rev-vdW-DF2's free energy at 300 °C.", "Ni(Me-amd)2": {"reaction": "23/2 NiAl(s) + Ni(Me-amd)2(g) → 5/2 Ni5Al3(s) + 4 AlN(s) + 7/2 C(s) + 9/2 CH4(g)", "electronic energy, and free energy at 200, 300 and 400 °C with each gas at 1 bar, in eV": {"rev-vdW-DF2": [-12.3, -13.9, -14.15, -14.4], "r²SCAN+rVV10": [-12.71, -14.31, -14.57, -14.81], "optB88-vdW": [-13.36, -14.96, -15.22, -15.46], "RPBE": [-10.34, -11.93, -12.19, -12.44]}, "agreement": "The functionals agree on the sign at 300 °C, where they differ by up to 3.03 eV, or 22% of its mean size."}, "Al(C2H5)3": {"reaction": "2 NiAl(s) + Al(C2H5)3(g) → Ni2Al3(s) + 9/4 C(s) + 15/4 CH4(g)", "electronic energy, and free energy at 200, 300 and 400 °C with each gas at 1 bar, in eV": {"rev-vdW-DF2": [-2.68, -4.12, -4.39, -4.65], "r²SCAN+rVV10": [-2.75, -4.18, -4.45, -4.71], "optB88-vdW": [-2.64, -4.08, -4.34, -4.6], "RPBE": [-2.52, -3.95, -4.22, -4.48]}, "agreement": "The functionals agree on the sign at 300 °C, where they differ by up to 0.23 eV, or 5% of its mean size."}}, "decomposition_in_the_gas": {"method": "Single points in Gaussian bases in our DFT code, on PBE0-D3(BJ) structures, for the single steps that a search with the learned potential OrbMol-v2 found likeliest. Saddles have transition-state theory's rates, and bonds that break without one a ceiling, from rejoining at every collision. The rates are for 10 Pa of the vapour in 100 Pa of N2, and are forward ones alone, so less is lost where the products rejoin. Surfaces, chains and routes of several steps aren't counted, and can be far faster. Against 5 measured rates of silanes' and aluminium alkyls' eliminations at high pressure, the rates were off by a mean factor of 18.1 in ωB97M-V, 19.8 in PBE0-D3(BJ) and 86.0 in r²SCAN-D4. As free-energy barriers, in ωB97M-V, 8 differences between them of over 0.2 eV (0.68 on average) were 29% off, and 100% had the right sign. So ωB97M-V missed our pass mark (tenfold, with differences under 50% off and 85% right in sign). No transition metal's rate was checked, nor the slowing at low pressure. These rates aren't in the simulation.", "Ni(Me-amd)2": {"fastest_at_400_°C": "Ni(Me-amd)2 → NiH(Me-amd) + CH3NC(CH3)NCH2", "doubts": ["Some of these results are doubtful; see the notes after them."], "log10 of a ceiling on the calculated channels' forward rate per second at 200, 300 and 400 °C": {"ωB97M-V": [-7.4, -2.3, 1.3], "PBE0-D3(BJ)": [-8.8, -3.4, 0.4], "r²SCAN-D4": [-7.5, -3.5, -0.3], "ωB97M(2)": [-10.5, -4.7, -1.8], "CCSD(T)": [-9.3, -5.1, -1.8]}, "notes_on_the_results": {"doubts": ["The fastest channel, Ni(Me-amd)2 → NiH(Me-amd) + CH3NC(CH3)NCH2, needs a change of spin, so its real rate may be lower by many powers of ten.", "ωB97M-V's energy of Ni(Me-amd)2 → NiH(Me-amd) + CH3NC(CH3)NCH2 is 43 kJ/mol below CCSD(T)'s 326 (both electronic), so the main value is unsure.", "The energy of Ni(Me-amd)2 → NiH(Me-amd) + CH3NC(CH3)NCH2 by ωB97M(2) lies 43 kJ/mol outside the other functionals' 283 to 305 (all electronic). Either side may be wrong."]}}, "Al(C2H5)3": {"fastest_at_400_°C": "Al(C2H5)3 → AlH(C2H5)2 + C2H4", "log10 of the calculated channels' forward rate per second at 200, 300 and 400 °C": {"ωB97M-V": [-1.5, 1.0, 2.8], "PBE0-D3(BJ)": [-0.8, 1.6, 3.3], "r²SCAN-D4": [0.5, 2.6, 4.2], "ωB97M(2)": [-2.0, 0.6, 2.4], "CCSD(T)": [-1.8, 0.8, 2.6]}}}}, "simulated_growth": {"about": "Simulated every 25 °C. Growth is the metal's atoms a nm² in the last cycle, and counts from 0.15. It's unlimited, as in chemical vapour deposition, if it's over 30 or if a dose of the precursor by itself still deposits over a quarter as much after 200 to 1,900 s of it, on the shared steps, which lack any traps or routes that this cycle's add. That deposit may then still be changing, by tenfold or more. What one reactant deposits otherwise is named at about that share, and etching is a net loss of the metal. Such rates assume an endless supply of gas. Self-limited growth needn't be saturated, since the cycle may clear the residues that stop a reactant by itself. A window is where growth is self-limited, the metal's share of the deposit is within 9 at.% of the film's, the precursor doesn't go on depositing with its residues, and no foreign solid is named. One is named only if it's favoured at the end of every dose (in unlimited growth, of the precursor's), among the elements and the incomplete set of compounds, nearly all binary, that were calculated. The face also has to hold over one atom a nm² of each of its foreign elements, even if only in whole ligands, so a solid may be favoured within a window too. Of several, the one that gains most for each of its atoms is named, though another may be more stable. Where the cycles swing, and no solid passes that test in all of them, one that passes it in over half of them is named. All four functionals put every checked deposition from a halide, a carbonyl or RuO4 too far uphill, by about half of its enthalpy's mean size, so a lack of growth, or etching, may be false even where they agree.", "doubt": "Any metal from the precursor by itself grows at this compound face's rates, though it would soon cover the face, so such growth may be false. As the precursor lands, a ligand already lets go of much of its hold on the metal, so its binding includes that, and its first barriers aren't those of the whole molecule. Whether a search finds such a form is partly chance, and can make similar precursors' binding differ by over 2 eV. The precursor's carbon has no sink in the model's main runs, so any that stays shuts the face, and limits the growth by assumption. A lack of deposition by the precursor alone, or a window's upper end, is therefore no sign that it's stable. In the other limit, if its carbon can also become graphite with no barrier, which may be too easy, the precursor alone first goes on depositing at 50 °C in rev-vdW-DF2. Only bare C atoms and chains become graphite, so any other fragments can jam the face, and delay that by over 100 K. At 250 °C in rev-vdW-DF2 the cycles don't settle, but swing, and their mean is given. Such swings need the model's uniform layer, and may not be real. In rev-vdW-DF2 at 250 °C a dose converts or removes nearly all of the main solid in the one layer within reach, so with a deeper reach it might go on.", "rev-vdW-DF2": {"outcomes": {"50 °C": "unlimited growth, off the film's composition, with solid C favoured", "75 to 200 °C": "unlimited growth, with solid C favoured; the co-reactant by itself, from the clean face, goes on depositing its own metal", "250 °C": "unlimited growth, with solid C favoured; a dose converts or removes nearly all of the main solid within reach, so the amounts may depend on that assumed depth; the co-reactant by itself, from the clean face, goes on depositing its own metal; the precursor by itself deposits more if its residues can form Ni3C (which is unstable to its elements at 300 °C, and so stands for an impure film)", "300 °C": "no growth of NiAl, with solid C favoured; the co-reactant by itself, from the clean face, goes on depositing its own metal", "325 to 425 °C": "growth, off the film's composition, with solid C favoured; the co-reactant by itself, from the clean face, goes on depositing its own metal", "450 °C": "the cycles deposit an excess of the co-reactant's metal, off the film's composition, with solid C favoured; a dose converts or removes nearly all of the main solid within reach, so the amounts may depend on that assumed depth; the co-reactant by itself, from the clean face, goes on depositing its own metal", "475 °C": "the cycles deposit an excess of the co-reactant's metal, off the film's composition, with solid C favoured; a dose converts or removes nearly all of the main solid within reach, so the amounts may depend on that assumed depth; the co-reactant by itself, from the clean face, goes on depositing its own metal; the precursor by itself deposits more if its residues can form Ni3C (which is unstable to its elements at 300 °C, and so stands for an impure film)", "500 to 550 °C": "unlimited growth, off the film's composition, with solid C favoured; a dose converts or removes nearly all of the main solid within reach, so the amounts may depend on that assumed depth; the co-reactant by itself, from the clean face, goes on depositing its own metal", "575 to 650 °C": "unlimited growth, off the film's composition, with solid C favoured; the co-reactant by itself, from the clean face, goes on depositing its own metal"}, "°C": [100, 200, 250, 300, 400], "Ni in a cycle": [66, 0.15], "Al in a cycle": [66, 4.5], "Ni from the precursor alone, with no sink for its carbon": [0, 0, 0.32], "the same if its residues can form solids": [0.022, 0.021, 0.19], "Ni from the precursor alone, if its residues can form solids, and its carbon graphite, with no barrier": [0.022, 0.021, 0.19], "atoms from Al(C2H5)3 alone, in one dose after a long exposure of the clean face": [5.7, 1200, 1200, 4300, 11000, 21000], "earlier_cycles_that_did_grow_where_the_last_doesn't,_if_ten_or_more": {"300 °C": 95}, "where_the_layer_swings_from_cycle_to_cycle_so_that_the_last_ones'_mean_is_given": "75 and 250 °C", "C left in broken ligands by its first dose": [7.1]}, "r²SCAN+rVV10": {"°C": [100, 200, 250, 300, 400], "Ni in a cycle": [0, 0.069], "Al in a cycle": [0.073], "Ni from the precursor alone, with no sink for its carbon": [0.024, 0.0054, 0.0076], "the same if its residues can form solids": [0.02, 0.018, 0.0056], "Ni from the precursor alone, if its residues can form solids, and its carbon graphite, with no barrier": [0.02, 0.018, 0.0056], "atoms from Al(C2H5)3 alone, in one dose after a long exposure of the clean face": [0.73, 24, 380, 3400, 15000, 39000, 88000], "still_changing_in_the_last_cycle": "50, 175 to 300 and 425 to 475 °C", "earlier_cycles_that_did_grow_where_the_last_doesn't,_if_ten_or_more": {"325 °C": 14}, "C left in broken ligands by its first dose": [8.4]}, "optB88-vdW": {"°C": [100, 200, 250, 300, 400], "Ni in a cycle": [4.8, 0.043], "Al in a cycle": [0.067], "Ni from the precursor alone, with no sink for its carbon": [0.39, 0.014, 0, 0], "the same if its residues can form solids": [0.016, 0.013, 0.023], "Ni from the precursor alone, if its residues can form solids, and its carbon graphite, with no barrier": [0.016, 0.017, 0.37], "atoms from Al(C2H5)3 alone, in one dose after a long exposure of the clean face": [0.73, 22, 250, 200, 710, 2300, 5100], "earlier_cycles_that_did_grow_where_the_last_doesn't,_if_ten_or_more": {"300 °C": 46, "350 °C": 16}, "C left in broken ligands by its first dose": [6.6]}, "RPBE": {"outcomes": {"50 °C": "no growth of NiAl, with solid C favoured", "75 to 300 °C": "unlimited growth, off the film's composition, with solid C favoured", "325 to 475 °C": "unlimited growth, off the film's composition", "500 to 550 °C": "unlimited growth, off the film's composition, with solid C favoured", "575 to 600 °C": "unlimited growth, with solid C favoured; a dose converts or removes nearly all of the main solid within reach, so the amounts may depend on that assumed depth; the precursor by itself deposits more if its residues can form Ni3C (which is unstable to its elements at 300 °C, and so stands for an impure film)", "625 to 650 °C": "unlimited growth, off the film's composition, with solid C favoured; a dose converts or removes nearly all of the main solid within reach, so the amounts may depend on that assumed depth; the co-reactant by itself, from the clean face, goes on depositing its own metal; the precursor by itself deposits more if its residues can form Ni3C (which is unstable to its elements at 300 °C, and so stands for an impure film)"}, "°C": [100, 200, 250, 300, 400], "Ni in a cycle": [5.7, 71, 980, 3100, 3600], "Al in a cycle": [0, 4.2, 24, 14, 320], "Ni from the precursor alone, with no sink for its carbon": [3.0, 70, 1100, 54, 890], "Ni from the precursor alone, if its residues can form solids, and its carbon graphite, with no barrier": [3.0, 70, 1100, 16], "atoms from Al(C2H5)3 alone, in one dose after a long exposure of the clean face": [0.1, 0.02, 0.48, 6.7, 14], "still_changing_in_the_last_cycle": "200 to 350 °C", "C left in broken ligands by its first dose": [2.2, 2.1, 2.5, 4.6, 4.4, 3.4], "at_50_°C_where_the_cycles_give_no_growth": {"most_limiting_step": "2 H* → H2*, in the dose and purge of Al(C2H5)3. Its barrier on the bare face is 1.16 eV. Made ten times faster both ways, it raises the growth a few cycles later from 0.1 to 0.43, the most of 9 tried that pile up no residue. Over the last 20 of 200 more cycles the mean growth is 0.43 with that haste, and 0.1 without."}}}, "one_simulated_cycle": {"about": "Cycle 100 of rev-vdW-DF2's simulation at 50 °C, on each nm². Only the largest amounts are given.", "doses": [{"dose": "Ni(Me-amd)2", "gases_given_off_less_taken_up": {"Ni(Me-amd)2(g)": -0.67, "CH3CHNCH3(g)": 0.62, "HCN(g)": 0.6, "CH3NC(CH3)NCH2(g)": 0.15, "C2H4(g)": 0.031}, "left_after_its_purge": {"H*": 4.2, "Al(Me-amd)(C2H5)2*": 1.7, "Ni(CH3NC(CH3)NCH2)(Me-amd)*": 1.2, "CH3CNCH3*": 0.12}, "change_in_solids": {"Ni(s)": 0.3}}, {"dose": "Al(C2H5)3", "gases_given_off_less_taken_up": {"Al(C2H5)3(g)": -0.74, "Al(Me-amd)(C2H5)2(g)": 0.53, "C2H4(g)": 0.15, "HCN(g)": 0.043, "CH3CHNCH3(g)": 0.029, "C2H6(g)": 0.019, "H2(g)": 0.0078}, "left_after_its_purge": {"H*": 4.3, "Al(Me-amd)(C2H5)2*": 1.6, "C2H5*": 1.1, "Ni(CH3NC(CH3)NCH2)(Me-amd)*": 0.86, "CH3NC(CH3)NCH2*": 0.54}, "change_in_solids": {"NiAl(s)": 0.18}}]}, "simulated_window_up_to_400_°C": {"rev-vdW-DF2": "none", "r²SCAN+rVV10": "none", "optB88-vdW": "none", "RPBE": "none", "agreement": "No functional has one.", "rev-vdW-DF2, if every adsorbate crowds every other": "none", "self-limited growth, without the window's other conditions": {"rev-vdW-DF2": "none", "r²SCAN+rVV10": "75 °C", "optB88-vdW": "none", "RPBE": "none"}}}